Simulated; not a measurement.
{"formula": "YPS", "space_group": "Pnma", "property": "surface energy and band edges", "of": {"face": "(0 0 1)", "termination": "S, with S at 0.08 Å and Y at 0.70 Å beneath it as cut"}, "method": {"name": "r²SCAN on a slab, with HSE06 for the band edges that are marked so", "program": "dft", "known_error": "In our tests on ten faces, ionisation energies were on average 0.4 eV off in HSE06 and 0.8 in r²SCAN, and up to 1.1 and 1.7 too low (MgO), and seven faces' affinities 0.3 and 0.4 eV off on average, and up to 0.9 and 1.2; the surface energy is untested."}, "notes": ["The cut breaks 13.9 Y–S (2.83 to 2.90 Å) bonds per nm², for the two new faces together.", "The slab is bare and stoichiometric. A learned potential (PET-OMat) chose its cut and starting positions, from which r²SCAN relaxed it, with its middle held. A reconstruction may have been missed."], "structure": {"cell": {"a": 5.378, "b": 5.335, "c": 16.744}, "sites": [["Y", "4c", 0.0124, 0.25, 0.147], ["Y", "4c", 0.4855, 0.25, 0.8619], ["P", "8d", 0.2043, 0.5386, 0.9972], ["S", "4c", 0.0089, 0.25, 0.3162], ["S", "4c", 0.4867, 0.25, 0.6888]], "relaxed_in": "r²SCAN", "starting_structure": "a calculated one from the Materials Project", "slab": {"atoms": 48, "thickness_A": 33.5, "surface_cell": {"a": 5.34, "b": 5.38, "gamma": 90.0}}}, "values": {"surface_energy_J_per_m2": 0.52, "ionisation_energy_eV": 5.63, "electron_affinity_eV": 5.12, "ionisation_energy_hse06_eV": 5.85, "electron_affinity_hse06_eV": 4.95, "gap_at_face_eV": 0.52, "tensile_surface_stress_averaged_over_directions_N_per_m": 2.9, "outer_atoms_move_out_from_slab_middle_A": {"S": 0.06}}, "ground_state": {"method": "r²SCAN", "program": "dft", "energy_above_hull_meV_per_atom": 0, "magnetic_order": "none"}, "notes_on_the_results": {"notes": ["The remaining notes are on the crystal's structure and ground state.", "At its size, the gap in r²SCAN is typically 20 to 40% too narrow, by our tests, and can be under half the real one."]}, "run_times": {"this_property": ["The learned potential PET-OMat, first guess at the structure, which DFT may not use (24 atoms): 8 s on 4 vCPUs (Intel Xeon).", "The learned potential PET-OMat, screening and relaxations of candidate slabs, 3 runs (at most 128 atoms): from 56 s (1 face) to 5.5 min (12 faces) on 16 vCPUs (AMD EPYC), summing to 8.7 min.", "r²SCAN relaxation in a fixed cell, 7 runs (cell with vacuum): from 19 s (24 atoms, 25 k-points, 5 steps) to 2.3 min (72 atoms, 21 k-points, 6 steps) on 16 vCPUs (AMD EPYC), summing to 7.3 min.", "r²SCAN single point, 3 runs (cell with vacuum): from 22 s (24 atoms, 9 k-points) to 50 s (24 atoms, 36 k-points) on 4 vCPUs (AMD EPYC), summing to 1.8 min.", "r²SCAN single point, 10 runs: from 10 s (24 atoms, 108 k-points) to 2.3 min (72 atoms, 44 k-points, cell with vacuum) on 16 vCPUs (AMD EPYC), summing to 6.8 min.", "r²SCAN single point with band energies, 3 runs (cell with vacuum): from 73 s (72 atoms, 12 k-points, bands at 18 k-points) to 3.8 min (72 atoms, 44 k-points, bands at 18 k-points) on 16 vCPUs (AMD EPYC), summing to 6.3 min.", "r²SCAN single point with band energies (24 atoms, 36 k-points, bands at 1 k-point): 21 s on 4 vCPUs (AMD EPYC).", "HSE06 single point with band energies (24 atoms, 36 k-points, bands at 3 k-points): 32 s on 32 vCPUs (AMD EPYC).", "HSE06 single point, 3 runs (cell with vacuum): from 2.2 min (24 atoms, 9 k-points) to 41 min (48 atoms, 8 k-points) on 16 vCPUs (AMD EPYC), summing to 54 min.", "Together these used 22 vCPU-hours.", "These runs were for 3 cuts of its faces together."]}}